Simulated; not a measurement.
{"formula": "PdSbS", "space_group": "Pca2_1", "property": "Bader charges", "method": {"name": "r²SCAN, with Bader's analysis of the density", "program": "our DFT code", "known_error": "In our tests on over 100 crystals, our DFT code's and VASP's mean charges of an element differed by 0.01 e in the median, and by about 0.3 e at most, in perchlorates, where our DFT code's match a calculation with all the electrons."}, "notes": ["A Bader charge is not an oxidation state: in a salt it's usually smaller, and in an alloy it also counts how the atoms share the space.", "Our own script averages the atoms' charges, and gives any maximum of the density on a bond between two like atoms of a non-metal or metalloid to those atoms.", "Electrons between the atoms, as in an electride, count as an atom's unless the density has a maximum there.", "The values leave out spin–orbit coupling."], "values": {"mean_charges_e": {"Pd": -0.07, "Sb": 0.74, "S": -0.67}, "mean_basin_volumes_Å3": {"Pd": 17.9, "Sb": 21.9, "S": 21.1}}, "structure": {"cell": {"a": 6.234, "b": 6.195, "c": 6.315}, "sites": [["Pd", "4a", 0.0062, 0.2372, 0], ["Sb", "4a", 0.1146, 0.6359, 0.117], ["S", "4a", 0.1165, 0.1329, 0.3912]], "relaxed_in": "r²SCAN", "starting_structure": "a calculated one from the Alexandria database"}, "ground_state": {"method": "r²SCAN", "program": "our DFT code", "energy_above_hull_meV_per_atom": 29, "magnetic_order": "none"}, "notes_on_the_results": {"notes": ["The remaining notes are on the crystal's structure and ground state.", "The crystal lies 29 meV per atom above another structure of this formula, one from the Materials Project in space group P2_13."]}, "run_times": {"this_property": ["Our DFT code, r²SCAN single point with Bader charges (12 atoms, 360 k-points): 91 s on 4 vCPUs (Intel Xeon)."]}}